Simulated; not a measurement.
{"formula": "(N2)(AsF5)", "space_group": "P1", "property": "spin–orbit splittings at the band edges", "method": {"name": "r²SCAN with spin–orbit coupling", "program": "dft", "known_error": "In our tests on 11 semiconductors with no atom heavier than tellurium, r²SCAN's split-off energies were typically 5% under the measured ones (in Carrier and Wei, arXiv:cond-mat/0403409), while its gaps are usually too narrow, and its spin splittings have had only one test against measurement (Sakano et al., arXiv:1205.3005)."}, "notes": ["The bands, and so the gap, were made self-consistent with spin–orbit coupling, with no atom moved.", "Coordinates of k are in the reciprocal axes of the conventional cell.", "The remaining notes are on the crystal's structure and ground state.", "In a crystal of molecules, the gap in r²SCAN+rVV10 was typically 35 to 45% narrower than by G₀W₀ in our tests."], "caution": "The crystal's structure or ground state is in some doubt; see the notes after the results.", "structure": {"cell": {"a": 4.715, "b": 5.672, "c": 5.028, "alpha": 88.59, "beta": 76.14, "gamma": 88.48}, "sites": [["As", "1a", 0, 0, 0], ["N", "1a", 0.5925, 0.5072, 0.5001], ["N", "1a", 0.7201, 0.4958, 0.6552], ["F", "1a", 0.1477, 0.2579, 1.0475], ["F", "1a", 0.2034, -0.0052, 0.6698], ["F", "1a", 0.1567, 0.744, 0.0714], ["F", "1a", 0.6926, 0.9938, 0.8847], ["F", "1a", 0.7892, 1.0074, 0.3271]], "relaxed_in": "r²SCAN+rVV10", "starting_structure": "a calculated one from the Alexandria database"}, "values": {"r²SCAN_gap_without_the_coupling_eV": 6.39, "r²SCAN_gap_with_the_coupling_eV": 6.39, "valence_top_at": "near k = (0, 0.17, 0.5)", "conduction_bottom_at": "Γ", "valence_spin_splitting_meV": 10, "valence_spin_splitting_coefficient_α_eV_Å": "under 0.05", "conduction_spin_splitting_meV": 0, "conduction_spin_splitting_coefficient_α_eV_Å": "under 0.05"}, "ground_state": {"method": "r²SCAN+rVV10", "program": "dft", "energy_above_hull_meV_per_atom": 14, "magnetic_order": "none"}, "notes_on_the_results": {"notes": ["Without the coupling, neither edge is a threefold level that lies clear of the other bands, so no split-off energy is given.", "Spins at the valence edge: the band's two branches lie 9.9 meV apart. The edge lies 0.185 Å⁻¹ from the zone-boundary point k = (0, 0, 0.5), where time reversal makes them meet, and 7.2 meV higher than the band there. Near that point they have no splitting that is linear in k, or one with a coefficient under 0.05 eV Å. The fit gives about 0.035, which is too small to be resolved here.", "Spins at the conduction edge: the band's two branches lie within 1 meV of each other. Near Γ they have no splitting that is linear in k, or one with a coefficient under 0.05 eV Å.", "The remaining notes are on the crystal's structure and ground state.", "The crystal's relaxation moved far from the starting structure."]}, "run_times": {"this_property": ["r²SCAN single point, 2 runs (8 atoms): 15 s (72 k-points) and 20 s (300 k-points) on 4 vCPUs (Intel Xeon).", "r²SCAN single point with band energies (8 atoms, 72 k-points, bands at 234 k-points): 7 s on 16 vCPUs (Intel Xeon).", "r²SCAN single point with band energies (8 atoms, 72 k-points, bands at 37 k-points): 10 s on 4 vCPUs (Intel Xeon).", "r²SCAN+SOC single point with band energies (8 atoms, 72 k-points, with a search for the band edges over many further k-points): 24 s on 16 vCPUs (Intel Xeon).", "Together these used 11 vCPU-minutes."]}}